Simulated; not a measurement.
{"formula": "Ba4InIrO8", "space_group": "Cmmm", "property": "altermagnetism and spin splitting", "method": {"name": "r²SCAN", "program": "dft", "known_error": "Its classing of a given order agreed with a second analysis for all 137 antiferromagnets in our tests, so it is as sure as the calculated order and structure."}, "notes": ["The values leave out spin–orbit coupling.", "The remaining notes are on the crystal's structure and ground state.", "The magnetic orders were compared without spin–orbit coupling, which is strong on Ir, and can change which is lowest.", "r²SCAN can choose the wrong magnetic order, or give one to a crystal that really has none."], "caution": "The crystal's structure or ground state is in some doubt; see the notes after the results.", "structure": {"cell": {"a": 5.904, "b": 13.144, "c": 5.906}, "sites": [["Ba", "4i", 0, 0.3572, 0], ["Ba", "4j", 0, 0.1421, 0.5], ["In", "2a", 0, 0, 0], ["Ir", "2c", 0.5, 0, 0.5], ["O", "4i", 0, 0.1606, 0], ["O", "4j", 0, 0.3515, 0.5], ["O", "8o", 0.2582, 0, 0.2645]], "relaxed_in": "r²SCAN", "starting_structure": "a guess, made by putting other elements into another crystal's structure, and relaxing or resizing it with learned potentials"}, "values": {"is_altermagnet": false, "largest_spin_moment_within_a_sphere_μB": 0.83}, "ground_state": {"method": "r²SCAN", "program": "dft", "energy_above_hull_meV_per_atom": 0, "magnetic_order": "antiferromagnetic"}, "notes_on_the_results": {"notes": ["In the calculated order, spins are opposed in all of the Ir–Ir pairs at 5.90 Å and in half at 7.20 Å. The real crystal's pattern can be another.", "It isn't an altermagnet, since a translation takes one spin's atoms to the other's, which makes the two spins' bands the same at every k-point. None of the orders that were searched is one.", "The remaining notes are on the crystal's structure and ground state.", "Without a U, the gap in r²SCAN of a compound with moments on an open d shell can be several times too narrow.", "By the formula's charges, its Ir has four 5d electrons, and in an octahedron spin–orbit coupling usually leaves such an ion with no moment (J = 0). So the real crystal may well have no moments on Ir, and no order of them. In our tests K₂OsBr₆ and Ba₂YIrO₆ kept their moments even with the coupling, though both are really non-magnetic (Warzanowski et al., doi:10.1103/PhysRevB.108.125120, 2023; and Hammerath et al., arXiv:1707.06027, 2017)."]}}